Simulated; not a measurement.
{"material": "amorphous Fe₇₁B₁₄Cr₁₀Co₅", "nominal_atomic_percent": {"B": 14.0, "Co": 5.0, "Cr": 10.0, "Fe": 71.0}, "how_its_cells_were_made": "The learned potential PET-OMat-S 1.0 cooled 4 melts of about 100 atoms (starting temperature 2400 to 2700 K) at 66 to 73 K/ps, with its pressure corrected to DFT's, to 45% of their starting temperature, and then to 300 K in a few ps. VASP, in r²SCAN at one k-point, with collinear spin from a ferromagnetic start, then relaxed each glass's atoms and volume at 0 K. So fast a quench leaves more disorder than a real glass has, and the composition may really crystallise or unmix.", "cell": "Number 1 of 4. One cell's values scatter about the glass's.", "atoms_in_the_cell": {"B": 13, "Co": 5, "Cr": 10, "Fe": 69}, "structure": {"method": "A learned potential's quench, relaxed in r²SCAN by VASP.", "cubic_cell_side_angstrom": 10.255, "positions_angstrom": {"B": [[4.11, 7.31, 3.07], [3.2, 9.38, 8.65], [7.1, 5.67, 1.0], [1.0, 8.18, 2.78], [2.28, 5.98, 7.48], [5.56, 1.1, 10.05], [10.22, 6.76, 9.33], [6.04, 2.14, 7.24], [2.68, 8.79, 0.1], [0.73, 1.32, 0.62], [5.95, 1.56, 2.91], [6.78, 7.0, 4.81], [4.4, 1.73, 6.84]], "Co": [[0.47, 7.79, 4.73], [5.08, 3.68, 6.1], [7.5, 6.3, 2.88], [7.61, 2.5, 3.72], [4.42, 7.67, 5.04]], "Cr": [[7.77, 0.1, 2.83], [4.3, 5.07, 8.19], [5.55, 4.23, 0.07], [2.77, 3.64, 7.18], [1.4, 5.61, 0.49], [1.36, 0.11, 5.81], [2.74, 3.88, 4.47], [7.7, 0.09, 7.15], [5.05, 9.99, 4.05], [1.12, 4.13, 2.94]], "Fe": [[6.16, 8.16, 3.16], [2.66, 9.05, 3.9], [8.71, 4.27, 2.41], [6.06, 6.2, 6.66], [9.67, 3.56, 4.53], [3.66, 6.53, 9.98], [3.33, 1.65, 5.19], [2.22, 7.83, 6.29], [6.82, 8.28, 8.37], [5.76, 0.07, 1.53], [7.04, 2.08, 8.98], [7.32, 10.15, 9.91], [3.57, 1.05, 2.8], [6.1, 6.33, 9.38], [5.29, 6.57, 1.5], [2.63, 1.02, 7.72], [4.26, 7.7, 7.73], [9.42, 9.96, 1.0], [9.75, 1.86, 2.36], [0.58, 2.74, 6.43], [0.06, 3.51, 0.58], [6.27, 4.16, 2.34], [3.82, 9.77, 6.29], [4.02, 8.95, 1.78], [1.12, 5.25, 5.73], [2.96, 3.91, 10.0], [7.97, 2.61, 6.43], [6.06, 8.81, 6.11], [8.03, 8.86, 4.68], [0.06, 9.9, 3.59], [4.89, 3.03, 3.83], [0.15, 6.86, 7.26], [5.09, 5.64, 3.98], [6.11, 1.33, 5.32], [3.61, 4.82, 2.05], [1.34, 1.69, 3.9], [9.96, 0.94, 7.69], [9.06, 8.11, 2.6], [2.38, 6.43, 3.97], [7.29, 2.11, 1.19], [9.84, 9.06, 6.45], [7.1, 4.56, 4.9], [9.2, 1.52, 9.86], [5.22, 0.17, 8.12], [7.96, 4.1, 10.2], [3.42, 0.7, 0.03], [1.34, 2.4, 9.09], [1.65, 10.05, 1.73], [9.28, 8.71, 8.89], [4.56, 2.5, 8.78], [8.1, 7.4, 6.57], [1.16, 10.05, 9.35], [9.13, 1.07, 5.04], [0.49, 8.04, 0.67], [4.71, 2.44, 1.29], [2.15, 2.52, 1.58], [9.25, 3.32, 8.38], [1.77, 7.64, 8.82], [9.12, 6.11, 0.65], [0.17, 6.2, 2.67], [6.73, 4.18, 7.89], [5.01, 8.79, 9.93], [3.65, 5.7, 5.99], [0.78, 4.86, 8.45], [9.02, 6.23, 4.67], [8.35, 6.09, 8.59], [9.01, 4.83, 6.6], [2.51, 7.29, 1.75], [7.41, 7.96, 0.72]]}}, "density": {"method": "The volume that VASP's r²SCAN gave after the learned potential's quench.", "known_error": "Against 31 measured amorphous metals it was 3% high on average, and its root-mean-square error in a change was 9%.", "g_per_cm3": 7.4}}